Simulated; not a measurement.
{"fragment": "B", "formula": "B", "face": "NiSi(111)", "about": "Part of a survey of atoms and small clusters of C, B, Si and P, some with N or O, which a precursor or co-reactant might leave in the thermal atomic layer deposition of NiSi on itself. The slab was cut from the crystal at rev-vdW-DF2's lattice (a = 5.156, b = 3.364, c = 5.600 Å), and is 8.2 Å thick, with its lowest 57% of atoms held and Ni and Si outermost. In rev-vdW-DF2 it had the lowest surface energy, by only 1 to 3%, of 39 endings of 9 low-index faces that aren't polar, each in its smallest cell, at chemical potentials midway between those of the film's equilibria with its two neighbouring solids. In rev-vdW-DF2's tests of this slab with Cl, CO and an adatom, a finer k-mesh than the energies' moved an energy of adsorption by up to 0.01 eV (0.8%), a wider cell (where the site was the same) by 0.009 eV (0.7%), and more held layers by 0.03 eV (2.3%), where the percentages are of those energies' mean size.", "method": "Plane-wave PAW DFT. rev-vdW-DF2 made the structures and vibrations, from starts that learned potentials proposed, and r²SCAN+rVV10, optB88-vdW and RPBE are single points on those structures. optB88-vdW is close kin to rev-vdW-DF2, so their agreement shows little, and RPBE has no dispersion, so it binds large fragments too weakly. A star marks what is adsorbed. Each fragment is alone in its cell on a clean face, where a film that grows is crowded and rough. Energies are electronic, with no zero-point energy unless they say so. The slab is Ni42Si48, with its lowest 51 atoms held, in a cell of 1.16 nm² by 22.5 Å, with a dipole correction. Its k-mesh is 2×2 shifted for structures and 3×3 shifted for energies, which are extrapolated from a Gaussian smearing of 0.2 eV. Each energy had a search for lower electronic states. rev-vdW-DF2's also tested for a magnet, and the other methods have spin only where it found one. Free molecules and solids were relaxed in rev-vdW-DF2 too, in cells and meshes of their own, and each method has one cutoff for them and the slab. Atoms count as bonded within 1.22 times the sum of their covalent radii plus 0.1 Å, and hollows of different stacking aren't told apart. Wavenumbers are with the slab held still, so by the reduced mass the stretch of a bond to one of its atoms is too low, by up to about half where that atom is much the lighter.", "search": "The learned potential PET-MAD relaxed 32 starts, which were made by docking it at random sites. Another learned potential relaxed 48 more starts. DFT relaxed 2 of the proposed structures.", "known_errors": ["Against 9 binding energies of H, O and small molecules on Ru, Rh and Ir, derived from measurements, the mean absolute error was 0.33 eV (29% of the mean size) in rev-vdW-DF2, 0.49 (43%) in r²SCAN+rVV10, 0.33 (29%) in optB88-vdW and 0.29 (25%) in RPBE. In rev-vdW-DF2, all of them were too strong. RPBE's error is mostly that of NH₃ and two alkanes, which it binds too weakly or not at all. In rev-vdW-DF2, 7 differences between them of over 0.2 eV (0.61 on average) were 25% off, and 100% had the right sign. So rev-vdW-DF2 missed our pass mark (0.2 eV and 25%, with differences under 50% off and 85% right in sign). Trends between faces are barely tested. No measured case had a halogen, a precursor or a large ligand, or was on Mo or a compound.", "No measured case had B, Si, P, a bare cluster or a C–C scission, and the error in an energy of formation grows with each atom.", "A random 75 early fragments were searched again, about three times as hard and from another seed. In rev-vdW-DF2 that found a state over 0.1 eV lower (3% of a mean formation energy) in 6 of them, by at most 0.8 eV. The larger ones among them had had about 50 to 65 starts on PET-MAD, where later ones have 112."], "formation_energy_eV": {"reaction": "BH3(g) → B* + 1.5 H2(g)", "rev-vdW-DF2": -0.94, "r²SCAN+rVV10": -1.03, "optB88-vdW": -0.76, "RPBE": -0.8, "range": "0.27 eV, 31% of their mean size (0.27 eV without RPBE)", "signs": "agree"}, "in_rev-vdW-DF2": {"bonded": "B to 3 Ni and 3 Si", "bonds_to_the_slab_Å": {"B1–Si(s)": [2.02, 2.09, 2.15], "B1–Ni(s)": [2.09, 2.33, 2.41]}, "bader_charge_e": -0.99, "work_function_eV": {"clean": 4.92, "with_it": 4.94}, "d_band_centre_of_the_bonded_atoms_when_clean_eV": -2.14, "largest_move_of_a_slab_atom_Å": 0.32, "wavenumbers_cm-1": "309 437 601", "poses_and_their_eV_above_it_on_the_structures_mesh": [["B to 3 Ni and 3 Si", 0.0], ["B to 2 Ni and 3 Si", 0.18]], "structure_Å": "B1 0.00 0.00 -0.12; Ni(s) 0.78 -1.52 -1.71; Ni(s) 1.24 1.09 -1.39; Si(s) -0.76 1.94 -0.64; Si(s) -1.07 -1.72 -0.13; Ni(s) -2.39 0.26 -0.25; Si(s) 1.98 -0.58 0.21"}, "run_times": ["a search for a fragment's poses with the learned potential PET-MAD (91 atoms): 81 s on 16 vCPUs (Intel Xeon).", "relaxations with a learned potential, and not DFT (91 atoms): 5 s on one shared H100.", "rev-vdW-DF2 relaxation of a slab, 3 runs (90 to 91 atoms): 40 to 169 s each on 16 vCPUs (AMD EPYC, Intel Xeon).", "rev-vdW-DF2 single point on a slab, with a search for lower electronic states, 3 runs (90 to 91 atoms): 17 to 251 s each on 16 vCPUs (AMD EPYC).", "r²SCAN+rVV10 single point on a slab, with a search for lower electronic states, 2 runs (90 to 91 atoms): 106 to 127 s each on 16 vCPUs (AMD EPYC).", "optB88-vdW single point on a slab, with a search for lower electronic states, 2 runs (90 to 91 atoms): 37 to 42 s each on 16 vCPUs (AMD EPYC).", "RPBE single point on a slab, with a search for lower electronic states, 2 runs (90 to 91 atoms): 27 to 38 s each on 16 vCPUs (AMD EPYC).", "rev-vdW-DF2 force constants of an adsorbate by finite differences in the DFT code (91 atoms): 76 s on 16 vCPUs (AMD EPYC)."]}